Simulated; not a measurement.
{"formula": "SrMgAg2Au4", "space_group": "R-3m", "property": "optical response and colour of a metal", "method": {"name": "r²SCAN", "program": "dft", "known_error": "In our tests on 21 metals, its reflectance near 633 nm missed the measured one by 4 percentage points in the median, but by 19 to 28 in copper, TiN and AuAl₂, and in an earlier test by 38 in VN."}, "notes": ["The spectrum is that of independent particles, without local fields or spin–orbit coupling. The free electrons' damping isn't calculated, but taken as 0.1 eV. The transitions between bands are smeared by 0.1 eV, and their lifetimes, which would smooth peaks and dips, are left out.", "A reflectance is a flat surface's at normal incidence, and the colour is that of its mirror reflection in daylight. They and ε are means over polarisations. The film is free-standing and has that mean ε, and the sunlight is AM1.5G. The sphere is far smaller than the wavelength, and a value for a range is a mean over photon energy.", "r²SCAN puts the filled d bands of Ag and Au too high, so any transitions from them begin too low, in a true metal by some tenths of an eV.", "The lowest plasmon is taken as the first energy at which ε₁ rises through zero with an ε₂ under 2, or under 5 if that zero is sharp. The strongest peak of energy loss can lie far higher."], "structure": {"cell": {"a": 4.668, "c": 26.431}, "sites": [["Sr", "3a", 0, 0, 0], ["Mg", "3b", 0, 0, 0.5], ["Ag", "6c", 0, 0, 0.2399], ["Au", "6c", 0, 0, 0.1283], ["Au", "6c", 0, 0, 0.3994]], "relaxed_in": "r²SCAN", "starting_structure": "a calculated one from the Alexandria database"}, "values": {"unscreened_plasma_energy_of_free_electrons_eV": 5.71, "least_unscreened_plasma_energy_over_polarisations_eV": 4.41, "polarisation_of_plasmon_and_onset": "across c", "lowest_plasmon_eV": 7.22, "interband_onset_eV": null, "reflectance_percent": {"450 nm": 63, "550 nm": 74, "633 nm": 75, "650 nm": 75}, "permittivity_at_633_nm": {"ε1": -14, "ε2": 14}, "interband_ε2": {"0.5 eV": 52, "0.75 eV": 57, "1 eV": 43, "1.25 eV": 25, "1.5 eV": 17, "2 eV": 13, "3 eV": 5.5, "5 eV": 4.1}, "plasmonic_quality_−ε1/ε2_at_633_nm": 1.0, "colour_CIELAB": {"L*": 89, "a*": -2, "b*": 8, "C*": 9}, "sunlight_absorbed_by_an_opaque_piece_percent": 26, "daylight_through_a_10_nm_film_percent": 34, "width_of_hyperbolic_range_eV": 0.0, "absorption_of_a_small_sphere_in_water_um2_per_um3": {"400 to 700 nm": 28, "700 to 1350 nm": 3.4}, "mean_interband_ε2_from_800_to_2500_nm": 39}, "ground_state": {"method": "r²SCAN", "program": "dft", "energy_above_hull_meV_per_atom": 97, "magnetic_order": "none"}, "notes_on_the_results": {"notes": ["The free electrons' plasma energy is 5.71 eV (6.3 across c and 4.4 along c). The plasmon is given for light polarised across c, where the crystal conducts best. With the transitions between bands, the lowest plasmon lies at 7.22 eV, where that polarisation's ε₁ rises through zero and ε₂, with the free electrons' part, is 2.0. By axis, the lowest plasmons are: 7.22 eV across c and none under 8 eV (a zero at 4.81 eV is too damped) along c.", "For light polarised across c, the ε₂ of the transitions between bands is already over 1 at 0.3 eV, the lowest energy that is looked at, so no onset is given. A clear window, in which it stays under 1 just above the plasmon, is looked for only where the plasmon lies under 5 eV.", "At 633 nm, by axis, ε is −16 + 8.6i across c and −9.9 + 24i along c. Depending on the polarisation, it reflects 81% across c and 65% along c, a contrast of 15 points by the unrounded values.", "The absorption of a small sphere of it in water has no strong, clear peak between 0.5 and 5 eV, but rises to 78 μm² per μm³ by 5 eV. The sphere's plasmon needs ε₁ near −3.5 and a small ε₂.", "From 5.84 eV to 6.58 eV, ε₁ is negative for one polarisation and positive for another, and that is the widest of several such stretches. But to count as hyperbolic it has to be larger in size than ε₂ in both, and no such range is 0.05 eV wide. Within that stretch it comes nearest at 6.12 eV, where ε is −0.50 + 2.8i across c and 0.51 + 3.4i along c."]}, "run_times": {"this_property": ["r²SCAN single point with independent-particle optics (8 atoms, 400 k-points, 122 bands, k·p interpolation between the k-points): 65 s on 4 vCPUs (Intel Xeon)."]}}